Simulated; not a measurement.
{"formula": "FrPN2", "space_group": "C2/c", "property": "refractive index and optical absorption", "method": {"name": "r²SCAN by independent particles, moved to HSE06's gap, without excitons, local fields, phonons or spin–orbit coupling", "program": "dft", "known_error": "In our tests on 54 crystals with direct gaps over 1.2 eV, it missed the refractive index measured below the gap by 3% on average, while Abbe numbers were about a quarter too high, and absorption near the edge was often only half the measured."}, "notes": ["The remaining notes are on the crystal's structure and ground state.", "Nearly all the compounds of Fr from which the hull is built are copies of like elements' compounds, so a missing competing phase is likelier than usual.", "The gap in r²SCAN is typically 20 to 30% too narrow, by our tests."], "structure": {"cell": {"a": 6.76, "b": 11.426, "c": 4.549, "beta": 108.72}, "sites": [["Fr", "4e", 0, 0.1557, 0.25], ["P", "4e", 0, 0.5009, 0.25], ["N", "8f", 0.1357, 0.4255, 0.0661]], "relaxed_in": "r²SCAN", "starting_structure": "a guess, made by putting other elements into another crystal's structure, with its cell estimated from like compounds, by learned potentials and a fit to DFT's volumes"}, "values": {"refractive_index_at_long_wavelengths": 1.83, "electronic_permittivity": 3.36, "refractive_index_at_589_nm": 1.86, "refractive_index_at_589_nm_by_polarisation": {"along b": 1.83, "perpendicular to the bc plane": 1.84, "along c": 1.92}, "birefringence_at_long_wavelengths": 0.089, "birefringence_at_589_nm": 0.091, "abbe_number": 45, "onset_of_direct_absorption_at_1_per_μm_eV": 5.19, "onset_above_band_gap_eV": 1.11, "onset_of_direct_absorption_at_10_per_μm_eV": 6.32, "direct_absorption_at_589_nm_per_μm": 0, "efficiency_of_an_ideal_solar_cell_0.5_μm_thick_by_direct_absorption_percent": 0.0}, "ground_state": {"method": "r²SCAN", "program": "dft", "energy_above_hull_meV_per_atom": 0, "magnetic_order": "none"}, "notes_on_the_results": {"notes": ["Every transition is moved up by 0.67 eV, which makes the least direct gap 4.08 eV, as in HSE06. That is also its band gap.", "The transition across r²SCAN's least direct gap, at Γ, is forbidden or nearly so: its Kane energy 2|p|²/m is under 0.01 eV. The first transition at that point whose mean Kane energy is 1 eV or more lies 1.41 eV higher.", "Direct absorption that is under 1 per μm, but can still matter in a thick piece, begins at the least direct gap of 4.08 eV.", "Some polarisation reaches 1 per μm at 5.11 eV, and at 5.58 eV all of them do, a spread of 0.47 eV. The first polarisation lies at 29° from c and the last along b, 90° apart. In between, the strongest absorption falls back to 1.5 per μm, at 5.41 eV.", "Up to 11 eV, the mean ε₂, smoothed by 0.1 eV, has a peak of 3.7 at 8.5 eV.", "The onsets share the error of HSE06's gap. In our tests on crystals other than halides to which it gave 4 to 6 eV, HSE06 missed 14 measured band gaps by 0.4 eV on average, nearly always too narrow, and 28 edges of absorption by as much, either way."]}, "run_times": {"this_property": ["HSE06 single point with band energies (8 atoms, 36 k-points, bands at 2 k-points): 15 s on 16 vCPUs (Intel Xeon).", "r²SCAN single point with independent-particle optics, 2 runs (8 atoms, 96 k-points): 13 s (1 k-point for the optics, 16 empty bands) and 3.5 min (33 empty bands, k·p interpolation between the k-points) on 4 vCPUs (Intel Xeon).", "Together these used 19 vCPU-minutes."]}}